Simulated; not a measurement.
{"formula": "SrNiTi(PO4)3", "space_group": "R3", "property": "effective masses", "method": {"name": "r²SCAN+U without spin–orbit coupling or phonons, as the bare bands' conductivity masses, averaged over each edge's carriers at 300 K", "program": "The DFT code and BoltzTraP2 26.3.1"}, "notes": ["A carrier's mass is the harmonic mean over directions.", "The distance to the next band is the least at one k-point, among the states within 0.1 eV of the edge.", "A density-of-states mass is that of one band with both spins which would hold as many carriers.", "The moments are held in their order, which a real crystal may have lost at 300 K. Another order, even of nearly the same energy, can halve or double a heavy mass.", "These masses can depend strongly on the U, and with the same U two codes differed by a quarter in one of our tests. Real carriers in such a crystal may hop as small polarons, which are left out.", "Coordinates of k are in the reciprocal axes of the conventional cell.", "The remaining notes are on the crystal's structure and ground state.", "In our tests on oxides of divalent Mn or Ni, the gap in r²SCAN with a U was mostly too narrow, by up to 1.8 eV.", "r²SCAN+U can choose the wrong magnetic order, or give one to a crystal that really has none."], "caution": "Some of these results are doubtful; see the notes after them.", "structure": {"cell": {"a": 8.283, "c": 22.64}, "sites": [["Sr", "3a", 0, 0, 0], ["Sr", "3a", 0, 0, 0.4995], ["Ni", "3a", 0, 0, 0.1444], ["Ni", "3a", 0, 0, 0.6487], ["Ti", "3a", 0, 0, 0.346], ["Ti", "3a", 0, 0, 0.8505], ["P", "9b", 0.0065, 0.2933, 0.2475], ["P", "9b", 0.051, 0.6678, 0.4122], ["O", "9b", 0.0163, 0.8212, 0.0852], ["O", "9b", 0.0313, 0.2194, 0.1896], ["O", "9b", 0.0752, 0.8563, 0.694], ["O", "9b", 0.0773, 0.8641, 0.4014], ["O", "9b", 0.1541, 0.6871, 0.4708], ["O", "9b", 0.1626, 0.4731, 0.5753], ["O", "9b", 0.1805, 0.4503, 0.966], ["O", "9b", 0.202, 0.4619, 0.2598]], "relaxed_in": "r²SCAN+U (U = 2.4 eV on Ni and 1.4 eV on Ti)", "starting_structure": "a guess, made by putting other elements into a known structure and scaling its cell"}, "values": {"electron_mass_mₑ": 3.6, "electron_masses_by_direction_mₑ": {"in the ab plane": 5.1, "along c": 2.3}, "electron_density_of_states_mass_mₑ": 8.0, "effective_density_of_conduction_states_at_300_K_per_cm3": 5.7e+20, "conduction_bottom_at": "zone-boundary point k = (0, 0, 1.5)", "distance_to_the_next_conduction_band_of_its_spin_eV": 0.0, "distance_to_the_conduction_bottom_of_the_other_spin_eV": 2.26, "hole_mass_mₑ": 3.0, "hole_masses_by_direction_mₑ": {"in the ab plane": 3.6, "along c": 2.2}, "hole_density_of_states_mass_mₑ": 6.4, "effective_density_of_valence_states_at_300_K_per_cm3": 4e+20, "valence_top_at": "near k = (0.38, 0.09, 0.63)", "distance_to_the_next_valence_band_of_its_spin_eV": 0.0, "distance_to_the_valence_top_of_the_other_spin_eV": 0.21}, "ground_state": {"method": "r²SCAN+U", "program": "dft", "energy_above_hull_meV_per_atom": 66, "magnetic_order": "ferromagnetic"}, "notes_on_the_results": {"notes": ["The conduction band comes within 0.02 eV of its bottom at a point near k = (0.38, 0.09, 0.63) too.", "Two bands of one spin meet at the conduction bottom, to within 5 meV.", "The gap of these bands, 0.54 eV, is well under HSE06's, 1.10, but HSE06 can overstate the gaps of such compounds, so either may be the nearer.", "The real crystal may be a metal, without these band edges.", "The remaining notes are on the crystal's structure and ground state.", "The crystal's relaxation began in space group R3c with 36 atoms in the primitive cell, and didn't keep that symmetry."], "on_the_method": {"known_error": "We have no test on magnets or on bands as narrow as its electrons', whose masses depend strongly on the functional and the U, and whose real carriers often hop as small polarons."}}, "run_times": {"this_property": ["r²SCAN+U single point with band energies, 6 runs (36 atoms, 108 k-points, spin-polarised): from 1.9 min (bands at 2 k-points) to 6.6 min (bands at 320 k-points) on 16 vCPUs (AMD EPYC), summing to 27 min.", "BoltzTraP2, band interpolation and Boltzmann transport (36 atoms, 11 bands, 577 irreducible k-points): 6 s on 4 vCPUs (AMD EPYC).", "Together these used 7.2 vCPU-hours."]}}